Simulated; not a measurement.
{"formula": "BiZrGe2O8", "space_group": "I-4m2", "property": "phonon spectrum", "method": {"name": "harmonic phonons by finite displacements in r²SCAN", "program": "Our DFT code for the forces and phonopy 4.13 for the interpolation, with our own scripts for the force constants and sums", "known_error": "In our tests of r²SCAN, 11 of 136 crystals with a measured structure had an imaginary mode, and in 7 crystals whose lowest mode was at 20i to 73i cm⁻¹, VASP's lay within 9 cm⁻¹ of it."}, "notes": ["The force constants are from frozen waves at 4 distinct wavevectors, on a superlattice that is at least 11 Å across.", "The electrons are smeared by 0.15 eV, which weakens any anomaly that comes from the Fermi surface.", "The zone's boundary is listed only where a wave doubles the cell.", "In a metal an imaginary mode can depend on the functional: in our test on a compound without moments, one of about 70i cm⁻¹ in r²SCAN was a real 75 in PBEsol.", "The k-points can move a metal's low modes far: in our tests a denser mesh raised one by half in one metal, and made a large imaginary one real in another.", "The dispersion's lines are in the reciprocal axes of the conventional cell, and run from Γ up to the wave that doubles the primitive cell. A point with * is interpolated, which is least sure for the lowest branches, and can make a real mode imaginary.", "A negative frequency is an imaginary one.", "Wavevectors q are in the reciprocal axes of the conventional cell.", "The vibrations are calculated without spin–orbit coupling, which can shift them with such heavy atoms."], "caution": "Some of these results are doubtful; see the notes after them.", "structure": {"cell": {"a": 6.849, "c": 6.388}, "sites": [["Bi", "2a", 0, 0, 0], ["Zr", "2c", 0, 0.5, 0.25], ["Ge", "2b", 0, 0, 0.5], ["Ge", "2d", 0, 0.5, 0.75], ["O", "8i", 0.1921, 0, 0.6816], ["O", "8i", 0.3224, 0, 0.0533]], "relaxed_in": "r²SCAN", "starting_structure": "a calculated one from the Alexandria database"}, "values": {"has_imaginary_modes": true, "most_imaginary_frequency_cm-1": -244, "most_imaginary_at": "q = (1/2, 1/2, 0)", "highest_frequency_cm-1": 863, "optical_frequencies_at_gamma_cm-1": [106, 118, 126, 126, 159, 159, 190, 201, 220, 220, 248, 248, 265, 274, 274, 280, 329, 329, 334, 396, 399, 417, 417, 470, 504, 675, 675, 740, 740, 771, 816, 841, 860], "frequencies_at_zone_boundary_cm-1": {"q = (1/2, 1/2, 0)": [-244, 72, 103, 115, 138, 143, 159, 173, 191, 191, 191, 200, 211, 220, 223, 246, 252, 287, 290, 291, 305, 330, 367, 393, 425, 441, 475, 477, 610, 709, 715, 783, 797, 822, 826, 830], "q = (0, 0, 1)": [66, 66, 91, 133, 133, 146, 179, 179, 196, 203, 203, 220, 238, 241, 243, 243, 252, 281, 290, 290, 334, 334, 341, 422, 427, 427, 473, 487, 674, 674, 740, 740, 778, 821, 842, 854], "q = (1/2, 0, 1/2)": [74, 103, 111, 116, 138, 148, 150, 155, 163, 198, 201, 218, 220, 233, 240, 248, 262, 285, 288, 297, 343, 361, 375, 385, 394, 405, 466, 508, 671, 675, 739, 743, 794, 820, 824, 853]}, "dispersion_cm-1": {"(ζ, 0, 0)": {"ζ = 0": [0, 0, 0, 106, 118, 126, 126, 159, 159, 190, 201, 219, 219, 248, 248, 265, 274, 274, 280, 329, 329, 334, 396, 399, 417, 417, 470, 504, 675, 675, 739, 739, 771, 816, 841, 860], "ζ = 1/12*": [-13, -3, 30, 107, 118, 127, 128, 159, 159, 191, 201, 218, 220, 247, 248, 266, 273, 274, 281, 326, 326, 337, 395, 398, 417, 418, 471, 503, 675, 675, 738, 739, 772, 817, 840, 860], "ζ = 1/2*": [24, 64, 95, 123, 125, 135, 151, 170, 171, 186, 198, 212, 224, 231, 244, 250, 264, 276, 287, 293, 304, 336, 357, 406, 421, 435, 472, 486, 654, 670, 736, 740, 802, 819, 824, 856], "ζ = 1": [66, 66, 91, 133, 133, 146, 179, 179, 196, 203, 203, 220, 238, 241, 243, 243, 252, 281, 290, 290, 334, 334, 341, 422, 427, 427, 473, 487, 674, 674, 740, 740, 778, 821, 842, 854]}, "(ζ, ζ, 0)": {"ζ = 0": [0, 0, 0, 106, 118, 126, 126, 159, 159, 190, 201, 219, 219, 248, 248, 265, 274, 274, 280, 329, 329, 334, 396, 399, 417, 417, 470, 504, 675, 675, 739, 739, 771, 816, 841, 860], "ζ = 1/4*": [-54, 44, 70, 112, 122, 135, 139, 152, 170, 191, 199, 202, 218, 229, 250, 258, 264, 282, 287, 292, 324, 325, 382, 390, 419, 432, 474, 488, 643, 686, 732, 755, 777, 817, 834, 856], "ζ = 1/2": [-244, 72, 103, 115, 138, 143, 159, 173, 191, 191, 191, 200, 211, 220, 223, 246, 252, 287, 290, 291, 305, 330, 367, 393, 425, 441, 475, 477, 610, 709, 715, 783, 797, 822, 826, 830]}, "(0, 0, ζ)": {"ζ = 0": [0, 0, 0, 106, 118, 126, 126, 159, 159, 190, 201, 219, 219, 248, 248, 265, 274, 274, 280, 329, 329, 334, 396, 399, 417, 417, 470, 504, 675, 675, 739, 739, 771, 816, 841, 860], "ζ = 1/2*": [74, 74, 112, 112, 125, 144, 150, 150, 184, 201, 220, 225, 225, 231, 242, 242, 261, 285, 285, 307, 375, 375, 377, 381, 397, 397, 470, 516, 679, 679, 744, 744, 799, 809, 828, 859], "ζ = 1": [66, 66, 91, 133, 133, 146, 179, 179, 196, 203, 203, 220, 238, 241, 243, 243, 252, 281, 290, 290, 334, 334, 341, 422, 427, 427, 473, 487, 674, 674, 740, 740, 778, 821, 842, 854]}}, "density_of_states": {"bin_width_cm-1": 50, "percent_of_modes": [1, 5, 11, 11, 13, 13, 5, 7, 5, 4, 1, 0, 1, 4, 5, 3, 7, 2], "percent_imaginary": 1.1}, "mean_frequency_cm-1": null, "zero_point_energy_meV_per_atom": null, "vibrational_entropy_J_per_K_mol_atoms": null, "isochoric_heat_capacity_J_per_K_mol_atoms": null}, "ground_state": {"method": "r²SCAN", "program": "our DFT code", "energy_above_hull_meV_per_atom": 93, "magnetic_order": "none"}, "notes_on_the_results": {"notes": ["The imaginary modes weren't calculated again with more k-points, although too few can make one where the bands are steep.", "There are imaginary modes at 1 of the 4 wavevectors that were calculated. The lowest calculated mode is 244i cm⁻¹ at q = (1/2, 1/2, 0). It has 85% of its kinetic energy on O and 10% on Ge, and moves the atoms mostly perpendicular to c. O moves furthest. So the crystal, as calculated, would distort at 0 K, unless zero-point motion prevents it. Heat can make such a structure stable, which harmonic phonons can't show.", "The sums over the modes don't count as values, since they need every mode to be real. With every imaginary mode, which is 1.1% of all, taken as a real one of the same size, the sums over the zone give a mean frequency of 365 cm⁻¹, a zero-point energy of 67.9 meV per atom, and at 298 K an entropy of 20.2 and a heat capacity of 18.9 J/(K·mol of atoms). The lowest gap in the spectrum runs from 441 to 462 cm⁻¹.", "It's calculated as a metal, without LO–TO splitting, so if the real crystal has a gap, the top of each band of modes may be too low.", "The remaining notes are on the crystal's structure and ground state.", "The ground state's Fermi level lies about 0.7 eV below a gap of about 3.0 eV, with 1 hole between them for every 12 atoms.", "By the formula's charges, its Bi has a partly filled s shell, so in the real crystal those ions may split into two valences and open a gap. In our tests BaBiO₃, SrBiO₃ and BiO₂ were metals with one Bi site, but had gaps in lower forms with two."]}, "run_times": {"this_property": ["Our DFT code, r²SCAN single point (12 atoms, 8×8×8 k-mesh): 27 s on 4 vCPUs (Intel Xeon).", "Our DFT code, r²SCAN single point, 54 runs: from 10 s (12 atoms, 8×8×8 k-mesh) to 2.4 min (24 atoms, 256 k-points) on 16 vCPUs, summing to 43 min.", "phonopy, phonon spectrum and thermal properties from given force constants (12 atoms): 1 s on 4 vCPUs (AMD EPYC).", "phonopy, phonon density of states from given force constants (12 atoms): 1 s on 4 vCPUs (AMD EPYC).", "phonopy, phonon dispersion from given force constants (12 atoms): 1 s on 4 vCPUs (AMD EPYC).", "Together these used 12 vCPU-hours."]}}